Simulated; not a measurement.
{"material": "amorphous SiO₂/largely crystalline HfO₂ with an oxide layer of 75% Ho and 25% Ba", "family": "dipole layers between amorphous silica and largely crystalline hafnia", "design": {"dopant": "Ba", "codopant": "Ho", "share": 75}, "added_cations_1e14_per_cm2": {"Ba": 1.81, "Ho": 5.44}, "method": "Learned potentials made this structure. NEP89 quenched the two films, and PET-MAD relaxed them, and then, with every mass set to 25 u, melted the middle of the stack at 5000 K, held it at 3200 K for 4.5 ps, cooled it to 1400 K in 9 ps and then to 100 K, and relaxed it. r²SCAN in our DFT code at 500 eV (PAW, Γ point, dipole correction) then relaxed it for up to 12 steps, towards 0.12 eV/Å. Atoms tagged 0 stayed where the potentials put them, and those tagged 2 moved as one body. The undoped stacks' and crystalline oxides' values were calculated beforehand in our DFT code, with the same PAW files. A threshold shift is the vacuum step of a blank, which is the same stack with a layer of HfO₂, less this stack's. The learned potential is poor for open 4f shells, so it melted Y in place of Ho, and only the DFT relaxation tells the two apart. There Ho is trivalent, with its 4f electrons held in the core, so their levels are left out of the gap.", "check_against_measurements": "This method missed its check: for six elements, differences between mean shifts were 0.32 V off, where 0.25 was allowed and predicting no change gives 0.44. That supports a large change's direction, and not its size. The other quantities are unchecked. No measured shift was compared for Ba. No measured shift was compared for Ho.", "limits": "There is no silicon channel, gate metal or fixed charge, and the layer was put at the interface by hand. The potentials have no explicit long-range electrostatics. PET-MAD's energies favour large dipoles more than r²SCAN's do, so it probably exaggerates differences between layers. The slab's free faces can set its gap. The melt's height is fixed by an assumed volume for each oxide, which the added thickness mostly repeats.", "note": "This is one small glass. Its step scatters from glass to glass by 0.6 to 1.2 V, depending on the layer, so only the mean of many is a prediction. A state's shares are as our DFT code divides it among the atoms, and another division would give other shares.", "caution": "Some of these results are doubtful; see the notes after them.", "zero_of_the_shifts": "The blank only adds HfO₂ to HfO₂, which should shift nothing, yet its vacuum step lies 0.26 ± 0.05 V from that of the stack with no layer, for an unknown cause. So the zero of these shifts is unsure by about that much, and those from the blank were mostly more negative than the measured ones.", "threshold_shift_of_all_cells_V": {"mean": -0.553, "standard_error": 0.078, "cells": 128, "mean_from_the_stack_with_no_layer": -0.289}, "r2SCAN": {"vacuum_step_hafnia_less_silica_eV": 1.51, "slab_gap_eV": 3.762, "highest_filled_state_shares": {"Si": 0.0, "O": 0.95, "Hf": 0.04, "Ho": 0.0, "Ba": 0.0}, "lowest_empty_state_shares": {"Si": 0.27, "O": 0.69, "Hf": 0.0, "Ho": 0.02, "Ba": 0.02}, "threshold_shift_V": -1.906, "largest_force_left_eV_per_angstrom": 1.878, "dopants": {"Ba": {"effective_coordination_number": 6.92, "oxygen_bond_angstrom": 2.708, "share_of_its_oxygens_on_Si": 0.81, "share_of_its_oxygens_on_Hf": 0.38}, "Ho": {"effective_coordination_number": 5.27, "oxygen_bond_angstrom": 2.246, "share_of_its_oxygens_on_Si": 0.54, "share_of_its_oxygens_on_Hf": 0.54}}, "Si_O_Si_bridges": 40, "oxygens_on_one_Si": 16, "O_O_bonds": 0}, "structure_from_the_learned_potentials": {"cell_angstrom": [10.5, 10.5, 30.0], "elements": "Si O O Si Si Si Si O O Si Si O Si O O O O O O Si O O Si O O O O Si O Si O Si O O O O O O Si O O O Si O Si O Si Si O Si O Si Si O O Si O O O O O O O Si O Si O O O O O O O O O O Hf O O O O O O Hf Hf O Hf Hf Hf Hf O Hf O O Hf Hf Hf O O O O O O Hf Hf O O O O O O O Hf O O Hf O O O O O Hf O Hf O O O O O O O Hf O Hf O Hf Hf O O O Hf O Hf Hf Ho O O Ho O Ho O O O O Ho Ba O Ba O Ho Ho O O", "tags": "1110011111001010100011011001101010001010101110000111001010011011011101011112112112111111121112112111212211211121221112212111221212211211211122111111111111111111111", "positions_angstrom": [[9.499, 3.305, 11.799], [3.475, 2.827, 10.806], [4.254, 9.831, 9.775], [3.596, 3.694, 6.576], [5.059, 10.08, 8.396], [5.087, 5.721, 11.833], [2.384, 6.8, 11.879], [10.11, 9.835, 12.248], [9.189, 3.725, 13.305], [8.704, 9.275, 12.9], [6.963, 6.134, 8.164], [6.933, 4.547, 8.454], [0.177, 0.349, 11.135], [4.485, 0.013, 5.186], [0.136, 6.066, 15.362], [4.47, 0.942, 7.7], [0.161, 4.39, 11.397], [0.477, 1.61, 7.843], [4.698, 9.013, 7.248], [1.615, 8.083, 7.035], [3.712, 6.156, 12.579], [10.286, 5.868, 9.279], [4.222, 6.594, 6.529], [8.226, 3.395, 10.736], [5.861, 4.694, 12.815], [10.227, 4.294, 7.185], [6.672, 10.283, 8.563], [3.193, 9.764, 11.071], [3.922, 3.52, 14.301], [5.058, 1.201, 6.183], [8.495, 6.251, 11.6], [3.952, 9.093, 5.784], [10.03, 0.009, 9.687], [4.401, 7.62, 5.248], [2.312, 8.982, 5.826], [0.42, 6.954, 6.963], [1.319, 6.715, 13.06], [8.428, 6.353, 7.461], [4.402, 3.583, 9.742], [5.656, 6.439, 7.271], [2.685, 8.266, 11.255], [4.059, 3.789, 8.124], [1.317, 0.262, 15.225], [4.2, 0.919, 15.323], [7.304, 3.292, 9.396], [4.502, 2.638, 5.732], [7.608, 0.792, 7.664], [0.862, 3.185, 7.66], [8.03, 2.126, 8.535], [7.42, 7.255, 11.048], [10.252, 10.5, 15.305], [0.873, 4.965, 10.064], [9.959, 5.845, 7.702], [2.048, 3.235, 6.56], [7.867, 8.78, 11.519], [10.395, 0.1, 8.097], [7.059, 7.126, 9.453], [1.39, 3.783, 9.087], [3.802, 5.15, 5.928], [1.833, 0.25, 11.052], [1.683, 1.679, 14.406], [8.996, 0.065, 7.235], [4.825, 5.06, 10.369], [5.47, 3.471, 13.774], [0.916, 9.347, 7.836], [6.198, 4.026, 16.413], [5.839, 2.712, 9.81], [4.073, 10.396, 12.234], [6.688, 1.162, 6.348], [2.063, 5.901, 10.568], [2.917, 7.122, 7.444], [5.943, 7.074, 11.726], [8.169, 6.99, 16.568], [8.881, 2.512, 19.911], [1.234, 3.701, 20.281], [6.746, 0.284, 24.814], [3.093, 2.498, 16.127], [2.259, 9.501, 14.926], [8.676, 6.061, 23.174], [1.362, 0.989, 20.629], [5.065, 2.98, 16.989], [9.94, 4.02, 22.433], [4.581, 7.967, 18.874], [4.709, 2.273, 18.899], [2.297, 7.629, 19.325], [4.391, 0.344, 18.189], [7.904, 4.209, 19.271], [5.158, 6.398, 20.176], [0.054, 2.417, 21.342], [5.273, 5.861, 23.684], [9.223, 7.7, 21.14], [5.622, 2.251, 21.883], [7.196, 9.292, 18.327], [3.586, 9.452, 23.642], [5.387, 9.749, 19.792], [10.369, 5.964, 21.685], [7.612, 7.639, 22.468], [3.934, 2.44, 20.722], [2.366, 9.119, 17.888], [3.893, 10.237, 20.918], [6.658, 4.862, 24.658], [3.476, 7.483, 21.166], [0.378, 7.562, 22.938], [5.506, 9.903, 23.624], [1.413, 0.182, 18.797], [6.559, 8.269, 20.725], [7.42, 2.727, 22.724], [6.167, 6.097, 21.896], [6.068, 3.759, 19.914], [3.881, 7.639, 16.027], [1.998, 2.524, 22.559], [1.073, 9.022, 20.06], [2.75, 0.596, 22.386], [6.071, 7.931, 23.794], [9.789, 8.216, 17.995], [3.737, 9.611, 16.384], [8.863, 5.678, 20.05], [6.391, 0.316, 22.007], [4.632, 4.148, 22.661], [8.894, 9.901, 20.165], [3.519, 6.592, 24.186], [2.842, 4.06, 21.64], [10.173, 0.751, 18.169], [8.268, 0.703, 18.839], [8.554, 9.318, 23.085], [9.898, 0.852, 22.529], [10.235, 4.465, 17.878], [8.91, 2.448, 24.763], [6.706, 6.323, 18.865], [1.846, 5.687, 22.152], [4.466, 1.338, 23.21], [8.286, 7.898, 19.354], [2.781, 2.677, 18.225], [8.188, 0.977, 23.645], [7.868, 0.861, 16.743], [10.216, 9.395, 21.812], [8.312, 4.104, 23.859], [1.909, 0.848, 16.695], [0.882, 6.265, 19.791], [6.319, 1.173, 19.64], [2.469, 7.72, 22.942], [1.464, 9.651, 22.69], [1.726, 4.572, 18.502], [10.049, 6.346, 17.188], [2.423, 6.231, 15.35], [6.595, 3.282, 14.974], [5.55, 2.033, 13.054], [6.345, 0.772, 15.112], [3.515, 5.234, 19.631], [8.672, 9.205, 16.178], [1.729, 6.477, 17.513], [7.779, 10.433, 13.566], [2.126, 4.23, 16.306], [10.209, 1.842, 11.576], [3.241, 1.832, 12.765], [6.474, 0.52, 11.301], [5.884, 9.338, 15.916], [9.686, 2.685, 15.854], [8.954, 8.11, 13.965], [5.936, 7.319, 16.926], [9.737, 6.055, 13.344], [5.489, 5.387, 16.087], [7.546, 3.935, 17.29]]}, "structure_after_r2SCAN": {"cell_angstrom": [10.5, 10.5, 30.0], "elements": "Si O O Si Si Si Si O O Si Si O Si O O O O O O Si O O Si O O O O Si O Si O Si O O O O O O Si O O O Si O Si O Si Si O Si O Si Si O O Si O O O O O O O Si O Si O O O O O O O O O O Hf O O O O O O Hf Hf O Hf Hf Hf Hf O Hf O O Hf Hf Hf O O O O O O Hf Hf O O O O O O O Hf O O Hf O O O O O Hf O Hf O O O O O O O Hf O Hf O Hf Hf O O O Hf O Hf Hf Ho O O Ho O Ho O O O O Ho Ba O Ba O Ho Ho O O", "tags": "1110011111001010100011011001101010001010101110000111001010011011011101011112112112111111121112112111212211211121221112212111221212211211211122111111111111111111111", "positions_angstrom": [[9.484, 3.292, 11.802], [3.458, 2.825, 10.773], [4.225, 9.81, 9.747], [3.596, 3.694, 6.576], [5.059, 10.08, 8.396], [5.06, 5.747, 11.79], [2.338, 6.795, 11.856], [10.143, 9.763, 12.199], [9.156, 3.76, 13.287], [8.705, 9.268, 12.829], [6.963, 6.134, 8.164], [6.933, 4.547, 8.454], [0.186, 0.341, 11.139], [4.485, 0.013, 5.186], [-0.08, 6.286, 15.447], [4.47, 0.942, 7.7], [0.169, 4.336, 11.382], [0.477, 1.61, 7.843], [4.698, 9.013, 7.248], [1.615, 8.083, 7.035], [3.681, 6.178, 12.533], [10.264, 5.853, 9.28], [4.222, 6.594, 6.529], [8.227, 3.388, 10.726], [5.89, 4.69, 12.683], [10.227, 4.294, 7.185], [6.672, 10.283, 8.563], [3.182, 9.741, 11.065], [3.938, 3.501, 14.084], [5.058, 1.201, 6.183], [8.477, 6.242, 11.619], [3.952, 9.093, 5.784], [10.047, 0.016, 9.681], [4.401, 7.62, 5.248], [2.312, 8.982, 5.826], [0.42, 6.954, 6.963], [1.244, 6.697, 13.018], [8.428, 6.353, 7.461], [4.396, 3.594, 9.737], [5.656, 6.439, 7.271], [2.611, 8.262, 11.216], [4.059, 3.789, 8.124], [1.272, 0.287, 15.069], [4.157, 0.99, 15.144], [7.302, 3.296, 9.4], [4.502, 2.638, 5.732], [7.608, 0.792, 7.664], [0.862, 3.185, 7.66], [8.03, 2.126, 8.535], [7.416, 7.241, 11.039], [10.209, 10.5, 15.085], [0.849, 4.948, 10.066], [9.959, 5.845, 7.702], [2.048, 3.235, 6.56], [7.898, 8.766, 11.438], [10.395, 0.1, 8.097], [7.057, 7.122, 9.442], [1.39, 3.783, 9.087], [3.802, 5.15, 5.928], [1.844, 0.263, 11.044], [1.655, 1.704, 14.237], [8.996, 0.065, 7.235], [4.782, 5.092, 10.321], [5.49, 3.445, 13.607], [0.916, 9.347, 7.836], [6.202, 4.069, 16.18], [5.833, 2.726, 9.798], [4.096, 10.334, 12.212], [6.688, 1.162, 6.348], [2.029, 5.902, 10.546], [2.917, 7.122, 7.444], [5.919, 7.102, 11.687], [8.099, 7.305, 16.919], [8.734, 2.711, 19.718], [1.149, 3.772, 20.02], [6.64, 0.371, 24.542], [3.009, 2.574, 15.893], [2.226, 9.529, 14.766], [8.57, 6.147, 22.901], [1.191, 1.033, 20.278], [4.946, 3.242, 16.801], [9.834, 4.107, 22.16], [4.514, 8.037, 18.672], [4.602, 2.357, 18.658], [2.305, 7.668, 19.121], [4.455, 0.419, 17.908], [7.676, 4.398, 19.046], [5.049, 6.44, 19.996], [-0.079, 2.498, 21.037], [5.168, 5.947, 23.411], [9.093, 7.726, 20.844], [5.527, 2.348, 21.593], [7.055, 9.566, 18.181], [3.48, 9.538, 23.369], [5.305, 9.856, 19.57], [10.322, 6.074, 21.462], [7.506, 7.725, 22.195], [3.785, 2.5, 20.463], [2.349, 9.176, 17.731], [3.763, 10.3, 20.652], [6.552, 4.948, 24.385], [3.429, 7.552, 20.963], [0.272, 7.648, 22.665], [5.4, 9.99, 23.351], [0.978, 0.004, 18.561], [6.506, 8.313, 20.429], [7.314, 2.814, 22.452], [6.137, 6.144, 21.644], [5.908, 3.848, 19.788], [3.81, 7.669, 15.904], [1.892, 2.61, 22.286], [1.014, 8.956, 19.931], [2.644, 0.682, 22.114], [5.966, 8.018, 23.521], [9.939, 8.637, 17.801], [3.725, 9.661, 16.234], [8.841, 6.06, 19.051], [6.285, 0.403, 21.734], [4.526, 4.234, 22.388], [8.888, 10.057, 19.899], [3.414, 6.678, 23.913], [2.741, 4.117, 21.386], [9.923, 1.043, 17.836], [8.094, 0.866, 18.622], [8.449, 9.404, 22.813], [9.793, 0.939, 22.256], [10.369, 4.45, 17.581], [8.805, 2.534, 24.491], [6.389, 6.173, 18.597], [1.741, 5.773, 21.879], [4.36, 1.424, 22.938], [8.191, 8.138, 19.034], [2.739, 2.777, 17.941], [8.082, 1.063, 23.372], [7.73, 0.925, 16.506], [10.105, 9.467, 21.578], [8.206, 4.19, 23.586], [1.811, 0.883, 16.547], [0.76, 6.34, 19.524], [6.201, 1.341, 19.508], [2.364, 7.806, 22.669], [1.359, 9.737, 22.417], [1.73, 4.572, 18.242], [10.05, 6.476, 17.458], [2.2, 6.419, 15.242], [6.577, 3.187, 14.824], [5.574, 2.013, 12.877], [6.301, 0.745, 14.912], [3.39, 5.331, 19.444], [8.65, 9.29, 16.039], [1.729, 6.556, 17.386], [7.787, 10.461, 13.422], [2.149, 4.363, 15.978], [10.162, 1.806, 11.599], [3.278, 1.788, 12.698], [6.482, 0.475, 11.229], [5.832, 9.326, 15.721], [9.657, 2.704, 15.767], [8.853, 8.115, 13.923], [5.819, 7.327, 16.758], [9.664, 6.059, 13.428], [5.848, 5.504, 15.658], [7.482, 3.85, 17.16]]}, "notes_on_the_results": {"known_limit": "Where our DFT code holds a lanthanide's 4f shell in the core, it uses pslibrary's PAW files with an added f projector. That projector was set by agreement with VASP, so a repeat in VASP isn't wholly independent. "}, "run_times": ["melt and quench of 2 cells with the learned potential PET-MAD, 64 runs (163 atoms): 2,783 to 5,676 s each on 4 vCPUs (AMD EPYC, Intel Xeon).", "r²SCAN relaxation in our DFT code, 128 runs (163 atoms): 131 to 1,271 s each on 16 vCPUs (AMD EPYC, Intel Xeon).", "HSE06 single point in our DFT code, 4 runs (163 atoms): 660 to 1,453 s each on 16 vCPUs (Intel Xeon)."]}